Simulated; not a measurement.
{"formula": "V12Cr", "space_group": "R-3m", "property": "electric field gradients and quadrupole couplings", "method": {"name": "r²SCAN", "program": "dft", "known_error": "In our tests on 74 crystals, none a known magnet or with a U, 83 quadrupole couplings lay typically 10% from the measured ones, but small ones can be far off, and in four salts with nearly degenerate d orbitals Fe's Mössbauer splittings were mostly 1.6 to 3 times too large."}, "notes": ["The gradients are for atoms at rest. Vzz is the tensor's principal value of largest size. A coupling is the size of eQVzz/h, for the isotope's tabulated quadrupole moment Q (Stone, IAEA, INDC(NDS)-0833, 2021). A site's number counts its element's sites in the structure's order.", "The gradients are those of the magnetic state, whose order, uneven filling of the orbitals or slight distortion can give a site a gradient or an asymmetry that the structure's symmetry forbids. Where it makes a site's atoms differ, the largest is given. An NQR line leaves out the hyperfine field of that order, which would split it.", "The remaining notes are on the crystal's structure and ground state.", "r²SCAN puts the magnetic metals Cr, Fe and Co too low in energy beside many of their compounds, so one that has been made can seem unstable, most of all where that element is among its competing phases.", "r²SCAN can give a metal moments that are too large, or that the real one lacks, and can choose the wrong order."], "caution": "Some of these results are doubtful; see the notes after them.", "values": {"sites": {"V1": {"Vzz_1e21_V_per_m2": -3.82, "asymmetry": 0.0, "Vzz_axis": "along c", "isotope": "51V", "quadrupole_coupling_size_MHz": 4.81, "highest_NQR_line_MHz": 1.03}, "V2": {"Vzz_1e21_V_per_m2": -1.24, "asymmetry": 0.0, "Vzz_axis": "along c (towards a neighbouring V)", "isotope": "51V", "quadrupole_coupling_size_MHz": 1.56, "highest_NQR_line_MHz": 0.335}, "V3": {"Vzz_1e21_V_per_m2": 4.89, "asymmetry": 0.0, "Vzz_axis": "along c (towards a neighbouring V)", "isotope": "51V", "quadrupole_coupling_size_MHz": 6.15, "highest_NQR_line_MHz": 1.32}, "V4": {"Vzz_1e21_V_per_m2": 2.62, "asymmetry": 0.19, "Vzz_axis": "at 40° to its shortest bond (to Cr)", "isotope": "51V", "quadrupole_coupling_size_MHz": 3.3, "highest_NQR_line_MHz": 0.704}, "Cr": {"Vzz_1e21_V_per_m2": 3.43, "asymmetry": 0.0, "isotope": "53Cr", "quadrupole_coupling_size_MHz": 12.4, "highest_NQR_line_MHz": 6.22}}}, "structure": {"cell": {"a": 4.888, "c": 25.739}, "sites": [["V", "6c", 0, 0, 0.1673], ["V", "6c", 0, 0, 0.3516], ["V", "6c", 0, 0, 0.4558], ["V", "18h", 0.1652, 0.8348, 0.7411], ["Cr", "3a", 0, 0, 0]], "relaxed_in": "r²SCAN", "starting_structure": "a calculated one from the Open Quantum Materials Database"}, "ground_state": {"method": "r²SCAN", "program": "dft", "energy_above_hull_meV_per_atom": 90, "magnetic_order": "ferrimagnetic"}, "notes_on_the_results": {"notes": ["By Löwdin's projections, V1's d orbitals hold 3.88 electrons, and dxy + dx²−y² − (dxz + dyz)/2 − dz² is −0.16, with z along the axis of Vzz; V3's d orbitals hold 3.96 electrons, and dxy + dx²−y² − (dxz + dyz)/2 − dz² is −0.14, with z along the axis of Vzz; V4's d orbitals hold 4.07 electrons, and dxy + dx²−y² − (dxz + dyz)/2 − dz² is −0.17, with z along the axis of Vzz. These counts move charge from anions to cations, so they compare only between sites with like neighbours, and to about 0.03 electron. A positive imbalance makes Vzz more positive, but uneven p orbitals, which aren't counted, often outweigh it.", "At Cr, a coarser mesh of k-points may change the gradient by up to a quarter, or by 0.04 × 10²¹ V/m² where it is small.", "The remaining notes are on the crystal's structure and ground state.", "Another structure of this formula, one from our own calculations in space group I4/m, lies 83 meV per atom below the crystal."]}, "run_times": {"this_property": ["r²SCAN single point with electric field gradients, 2 runs (13 atoms, spin-polarised): 23 s (500 k-points) and 37 s (1,323 k-points) on 16 vCPUs (AMD EPYC).", "r²SCAN single point (13 atoms, 500 k-points, spin-polarised): 48 s on 16 vCPUs (Intel Xeon).", "Together these used 29 vCPU-minutes."]}}